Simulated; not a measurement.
{"material": "amorphous Hf₈₇Sc₈Si₅ oxide", "family": "amorphous high-κ oxides", "design": {"base": "Hf", "second": "Si", "second_percent": 5, "third": "Sc", "third_percent": 8, "fourth": null, "fourth_percent": 0, "nitrogen": 0}, "nominal_atomic_percent": {"Hf": 29.39, "O": 66.22, "Sc": 2.7, "Si": 1.69}, "method": "The learned potential PET-MAD-S 1.6 cooled 6 melts of about 99 atoms (starting temperature 4100 to 4500 K) at 91 to 270 K/ps, with its pressure corrected to DFT's, to 45% of their starting temperature, and then to 300 K in a few ps. r²SCAN+rVV10 then relaxed each glass's atoms and volume at 0 K. Springs kept the hot anions from pairing. So fast a quench leaves more disorder than a real glass has, and the composition may really crystallise or unmix. VASP then calculated the cells in r²SCAN+rVV10 at one k-point, without spin. A cell counts as relaxed if no force is over 0.15 eV/Å. A learned potential proposes how the ions follow a strain or a field, and directions in which it slides are pinned. That can leave one cell's modulus a fifth too high. The moduli are Voigt's averages, an upper bound. Neighbours are counted within 1.32 times the cation's usual distance to its three nearest anions, and their means are over the cations. The mean bond length averages each kind of bond's median. The formation energy is from the elements' crystals and molecules, whose runs had their own cutoff and k-meshes, with no correction. The electrons' responses are plain r²SCAN's. The spectrum is of independent electrons on a finer mesh, with the empty bands raised by HSE06's shift. Tauc's line is fitted where α is 30,000 to 200,000 per cm, and no gap is given where it ends well below the cells' lowest transitions. The index is at 633 nm, from ε∞ in a finite field, with that spectrum's dispersion.", "check_against_measurements": {"summary": "Against measurements on dense films and bulk glasses of oxides and oxynitrides, this method's mean error, and its root-mean-square error in a change, were: density 1% low and 5% (45 cases); Young's modulus 18% low and 21% (29 cases); index 1% high and 3% (34 cases); dielectric constant κ 3% low and 37% (76 cases); Tauc gap 13% low and 23% (31 cases, and 1 with no value). Over amorphous materials of all sorts, they were 1% high and 2% for 50 bond lengths, and 1% high and 13% for 53 coordination numbers. No formation energy or thermal conductivity was compared.", "properties": {"density": {"bar": "met", "least_change_taken_as_resolved": "12%"}, "Young's modulus": {"bar": "missed, with an error in a change of 21% (23% among films), against a bar of 11% and 64% for predicting no change", "least_change_taken_as_resolved": "26%"}, "refractive index": {"bar": "missed, with an error in a change of 4.1% among films, against a bar of 3.5% and 19% for predicting no change", "least_change_taken_as_resolved": "7%"}, "dielectric constant κ": {"bar": "missed, with an error in a change of 37% (45% among films), against a bar of 15% and 90% for predicting no change", "least_change_taken_as_resolved": "57%"}, "Tauc gap": {"bar": "missed, with an error in a change of 23%, against a bar of 9% and 39% for predicting no change", "least_change_taken_as_resolved": "26%"}, "mean bond length": {"bar": "missed, with an error in a change of 2.7% among films, against a bar of 2% and 22% for predicting no change", "least_change_taken_as_resolved": "4%"}, "mean coordination number": {"bar": "missed, with an error in a change of 13% (15% among films), against a bar of 10% and 69% for predicting no change", "least_change_taken_as_resolved": "17%"}}}, "density_g_per_cm3": {"mean": 8.807, "standard_error": 0.08, "cells": 6}, "youngs_modulus_gpa": {"mean": 142.396, "standard_error": 5.91, "cells": 6}, "refractive_index": {"mean": 2.075, "standard_error": 0.01, "cells": 4}, "static_dielectric_constant": {"mean": 19.408, "standard_error": 1.383, "cells": 4}, "tauc_gap_ev": {"mean": 5.454, "standard_error": 0.026, "cells": 4}, "mean_coordination": {"mean": 6.289, "standard_error": 0.047, "cells": 6}, "mean_bond_length_angstrom": {"mean": 2.093, "standard_error": 0.005, "cells": 6}, "formation_energy_ev_per_atom": {"mean": -3.683, "standard_error": 0.007, "cells": 6}, "reuss_lower_bound_on_youngs_modulus_gpa": 127.33, "neighbours": {"Hf": {"O": {"number": 6.457, "median_distance_angstrom": 2.108}}, "O": {"Hf": {"number": 2.868, "median_distance_angstrom": 2.108}, "Sc": {"number": 0.239, "median_distance_angstrom": 2.103}, "Si": {"number": 0.102, "median_distance_angstrom": 1.628}}, "Sc": {"O": {"number": 5.875, "median_distance_angstrom": 2.103}}, "Si": {"O": {"number": 4.0, "median_distance_angstrom": 1.628}}}, "spectrum": {"note": "Near and below the gap it includes the defect states that so fast a quench leaves.", "photon_energy_ev": [4.5, 5.0, 5.5, 6.0, 6.5, 7.0, 7.5, 8.0, 8.5], "epsilon_2": [0.0, 0.0, 0.047, 0.403, 1.353, 2.829, 4.228, 5.069, 5.315]}, "notes_on_the_results": {"remarks": ["1 of the 6 melts showed Bragg peaks at first, and ended amorphous only when cooled again, faster.", "HSE06's highest filled and lowest empty levels at Γ, which may be a defect's, lie 5.26, 5.38, 5.21, 5.54 eV apart in the cells. It puts the six levels on each side of the gap 1.12 eV further apart, on average, than r²SCAN does.", "Tauc's line is fitted to the cells' mean r²SCAN spectrum of independent electrons, raised by that much, where α is 30,000 to 200,000 cm⁻¹. α first reaches 10,000 cm⁻¹ at 5.65 eV and 100,000 cm⁻¹ at 6.30 eV.", "The cells' own indices are 2.051, 2.068, 2.096, 2.085, and those cells' mean density is 8.832 g/cm³."]}, "run_times": ["melt and quench on the learned potential PET-MAD-S 1.6 (with VASP's single points, to correct its pressure), 6 runs (98 to 101 atoms): 7,156 to 13,782 s each on 4 vCPUs (AMD EPYC).", "r²SCAN+rVV10 relaxation in VASP, 6 runs (98 to 101 atoms): 455 to 1,353 s each on 16 vCPUs (AMD EPYC).", "r²SCAN response to a field in VASP, 4 runs (98 to 101 atoms): 1,001 to 2,722 s each on 16 vCPUs (AMD EPYC, Intel Xeon).", "r²SCAN+rVV10 force constants in VASP, 4 runs (98 to 101 atoms): 554 to 1,169 s each on 16 vCPUs (AMD EPYC, Intel Xeon).", "r²SCAN+rVV10 elastic constants in VASP, 6 runs (98 to 101 atoms): 1,002 to 1,592 s each on 16 vCPUs (AMD EPYC, Intel Xeon).", "HSE06 levels in VASP, 4 runs (98 to 101 atoms): 250 to 500 s each on 16 vCPUs (AMD EPYC).", "r²SCAN optical spectrum in VASP, 4 runs (98 to 101 atoms): 351 to 869 s each on 16 vCPUs (AMD EPYC)."]}